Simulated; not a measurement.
{"formula": "AgMn2InSe4", "space_group": "I-42m", "property": "infrared spectrum", "method": {"name": "r²SCAN+rVV10, from the harmonic vibrations at Γ and the Born charges, with those charges from Berry phases, and with the electronic permittivity in HSE06", "program": "dft", "known_error": "In our tests of r²SCAN on 200 measured infrared and Raman lines of 41 crystals, half of the frequencies were within 1.6% and nine in ten within 7%, soft ones worst, but no intensity was compared with a measurement; none of those tests was on a magnet."}, "notes": ["By symmetry, the optical modes are 2A1 + 2B1, seen in Raman spectra alone; 4B2 + 6E, seen in both Raman and infrared spectra; and A2, seen in neither.", "Only a few kinds of bond are examined in naming a mode's motion, so it may also stretch others.", "The lines are at their harmonic, transverse frequencies. Stability away from Γ wasn't calculated. Intensities are areas, averaged over directions and for a mole of the formula as it's written. A relative one has the largest as 100, and is null where symmetry forbids the line. Brackets give the direction of the field that is absorbed. Only the main shares of the kinetic energy are given.", "The remaining notes are on the crystal's structure and ground state.", "Without a U, the gap in r²SCAN+rVV10 of a compound with moments on an open d shell can be several times too narrow.", "r²SCAN+rVV10 can choose the wrong magnetic order, or give one to a crystal that really has none."], "values": {"infrared_active_lines": 10, "strongest_line_cm-1": 225, "its_intensity_km_per_mol": 394, "total_intensity_km_per_mol": 1197, "highest_polar_longitudinal_frequency_cm-1": 251, "lines": [{"frequency_cm-1": 36, "symmetry": "E (⊥ c)", "relative_intensity": 0, "raman_active": true, "kinetic_energy": "Ag 43%, Se 37%, Mn 20%"}, {"frequency_cm-1": 48, "symmetry": "B2 (∥ c)", "relative_intensity": 1, "raman_active": true, "kinetic_energy": "Ag 50%, In 26%, Se 23%"}, {"frequency_cm-1": 70, "symmetry": "E (⊥ c)", "relative_intensity": 0, "raman_active": true, "kinetic_energy": "Se 39%, In 37%, Mn 20%"}, {"frequency_cm-1": 74, "symmetry": "B1", "relative_intensity": null, "raman_active": true, "kinetic_energy": "Mn 57%, Se 43%"}, {"frequency_cm-1": 137, "symmetry": "E (⊥ c)", "relative_intensity": 9, "raman_active": true, "kinetic_energy": "Se 43%, Ag 36%, Mn 17%"}, {"frequency_cm-1": 142, "symmetry": "B2 (∥ c)", "relative_intensity": 19, "raman_active": true, "kinetic_energy": "Se 43%, Ag 32%, In 19%"}, {"frequency_cm-1": 157, "symmetry": "A1", "relative_intensity": null, "raman_active": true, "kinetic_energy": "Se 100%"}, {"frequency_cm-1": 170, "symmetry": "A2", "relative_intensity": null, "raman_active": false, "kinetic_energy": "Se 100%", "motion": "stretches Mn–Se"}, {"frequency_cm-1": 184, "symmetry": "A1", "relative_intensity": null, "raman_active": true, "kinetic_energy": "Se 100%", "motion": "stretches In–Se"}, {"frequency_cm-1": 197, "symmetry": "E (⊥ c)", "relative_intensity": 70, "raman_active": true, "kinetic_energy": "Se 40%, In 35%, Mn 25%", "motion": "stretches In–Se"}, {"frequency_cm-1": 201, "symmetry": "B2 (∥ c)", "relative_intensity": 27, "raman_active": true, "kinetic_energy": "Mn 68%, Se 21%", "motion": "stretches Mn–Se"}, {"frequency_cm-1": 216, "symmetry": "E (⊥ c)", "relative_intensity": 22, "raman_active": true, "kinetic_energy": "Se 47%, Mn 46%", "motion": "stretches Mn–Se"}, {"frequency_cm-1": 217, "symmetry": "B2 (∥ c)", "relative_intensity": 54, "raman_active": true, "kinetic_energy": "Se 64%, In 27%", "motion": "stretches In–Se"}, {"frequency_cm-1": 220, "symmetry": "B1", "relative_intensity": null, "raman_active": true, "kinetic_energy": "Se 57%, Mn 43%", "motion": "stretches Mn–Se"}, {"frequency_cm-1": 225, "symmetry": "E (⊥ c)", "relative_intensity": 100, "raman_active": true, "kinetic_energy": "Mn 54%, Se 46%", "motion": "stretches Mn–Se"}]}, "structure": {"cell": {"a": 5.967, "c": 11.672}, "sites": [["Ag", "2a", 0, 0, 0], ["Mn", "4d", 0, 0.5, 0.25], ["In", "2b", 0, 0, 0.5], ["Se", "8i", 0.2469, 0.2469, 0.368]], "relaxed_in": "r²SCAN+rVV10", "starting_structure": "a guess, made by putting other elements into another crystal's structure, and relaxing or resizing it with learned potentials"}, "ground_state": {"method": "r²SCAN+rVV10", "program": "dft", "energy_above_hull_meV_per_atom": 13, "magnetic_order": "antiferromagnetic"}, "notes_on_the_results": {"notes": ["The DFT code puts the error of ε∞ from its k-points at 0.11, or 1.8% of its mean, which is within the 5% that we allow. In our tests HSE06's electronic permittivity was 5% below the measured one in MnO, and 7 to 25% below PBEsol+U's in four oxides.", "The Born charges, as means over directions and each element's atoms, are 1.08 for Ag, 1.90 for Mn, 2.86 for In and −1.93 for Se. A line's dipole needn't follow from the mean Born charges, since their principal values run from −2.19 to −1.51 for Se."]}, "run_times": {"this_property": ["r²SCAN+rVV10 finite-difference Γ-point phonons with their ground state (8 atoms, 75 k-points, spin-polarised): 1.7 min on 16 vCPUs (AMD EPYC).", "r²SCAN+rVV10 single point with Berry-phase polarisation (8 atoms, 5×5×5 k-mesh, spin-polarised): 17 s on 4 vCPUs (AMD EPYC).", "r²SCAN+rVV10 single point with Berry-phase polarisation, 10 runs (8 atoms, 5×5×5 k-mesh, spin-polarised): 9 to 20 s each on 16 vCPUs (AMD EPYC), summing to 2.5 min.", "HSE06 single point (8 atoms, 3×3×3 k-mesh, spin-polarised): 22 s on 16 vCPUs (AMD EPYC).", "HSE06 DFPT permittivity and Born charges with their ground state (8 atoms, 3×3×3 k-mesh, 6×6×6 k-mesh for the field's response in a reduced basis, 2×2×2 k-mesh for the exact exchange in that response, spin-polarised): 21 min on 32 vCPUs (AMD EPYC).", "Together these used 12 vCPU-hours."]}}